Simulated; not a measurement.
{"formula": "Sn(SO3)2", "space_group": "P2_1/c", "property": "point defect", "of": {"defect": "Cr on Sn's site"}, "method": {"name": "HSE06 supercell at one k-point, with the atoms held where r²SCAN left them after a search in PBEsol, and corrected for its size", "program": "VASP 6.6.1, with our DFT code for the band gap and the permittivities, and pydefect 0.10.1 for the correction", "known_error": "Twelve levels of V to Ni in five semiconductors, none an oxide or halide, lay 0.2 eV too near the valence band on average and up to 0.75."}, "notes": ["Charges from +2 to −2 were calculated, in a supercell of 72 atoms whose images lie 10.0 Å apart. There, at one mean-value k-point, away from Γ, VASP relaxed 31 defect structures with PBEsol, and then, with r²SCAN, the best at each charge that the defect held. A relaxation stops, often at its first step in the second functional, once it is predicted to gain under 4 meV more in the first or 8 meV in the second, and that gain is counted. One that runs out of steps may have up to 50 meV left. The size correction (after Kumagai and Oba) uses a static permittivity of 5.1 to 9.1 by axis.", "The remaining notes are on the crystal's structure and ground state.", "The gap in r²SCAN is typically 20 to 30% too narrow, by our tests."], "caution": "Some of these results are doubtful; see the notes after them.", "values": {"stable_charges": null, "transition_levels": null}, "structure": {"cell": {"a": 4.734, "b": 8.421, "c": 7.083, "beta": 114}, "sites": [["Sn", "2a", 0, 0, 0], ["S", "4e", 0.3432, 0.1589, 0.7092], ["O", "4e", 0.0859, 0.0769, 0.7522], ["O", "4e", 0.2746, 0.1619, 0.2107], ["O", "4e", 0.3693, 0.6511, 0.581]], "relaxed_in": "r²SCAN", "starting_structure": "a guess, made by putting other elements into another crystal's structure, and relaxing or resizing it with learned potentials"}, "ground_state": {"method": "r²SCAN", "program": "our DFT code", "energy_above_hull_meV_per_atom": 53, "magnetic_order": "none"}, "notes_on_the_results": {"notes": ["VASP then ran HSE06 on four of the defect's structures and on the perfect cell, with the atoms held. Those are the states that were stable in r²SCAN or might become so, with any other spin that lay lowest in PBEsol but that neither of the two could hold, and the hybrid hasn't tested any other charge. The valence-band top is the perfect cell's highest level, moved by r²SCAN's step from its k-point to the true top, and the gap of 4.4 eV is HSE06's by our DFT code. These values leave out spin–orbit coupling, which hardly changes the ground state's gap.", "Its levels in HSE06 aren't settled, since not every run finished soundly.", "Counting from the valence-band top, the study from r²SCAN's energies, in the same gap, has (+1/0) at 0.52 eV; (0/−1) at 1.45 eV. Not all of that study's levels are settled.", "These further numbers aren't settled. By HSE06's own states, at 0, −1 and −2, (0/−1) lies 0.85 eV above the valence-band top."]}, "run_times": {"this_property": ["Our DFT code, r²SCAN single point (18 atoms, 40 k-points): 17 s on 4 vCPUs (Intel Xeon).", "Our DFT code, HSE06 single point with band energies (18 atoms, 24 k-points, bands at 2 k-points): 40 s on 16 vCPUs (AMD EPYC).", "Our DFT code, r²SCAN single point with band energies (18 atoms, 72 k-points, bands at 4 k-points): 32 s on 4 vCPUs (Intel Xeon).", "Our DFT code, r²SCAN DFPT Γ-point phonons, permittivity and Born charges with their ground state (18 atoms, 40 k-points, further k-points of its own for the field's response): 29 s on 16 vCPUs (AMD EPYC).", "pydefect, finite-size charge corrections, 27 runs: 2 to 4 s each on 4 vCPUs (AMD EPYC), summing to 71 s.", "Its runs, timed or not, include those on the perfect crystal, and the semilocal search for the defect's structures."]}}